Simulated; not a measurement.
{"formula": "WCuAl2", "space_group": "Cmmm", "property": "relaxed structure and formation energy", "method": {"name": "r²SCAN", "program": "dft", "known_error": "On alloys and other crystals with few anions or none in our tests, it missed measured formation enthalpies by 0.05 eV per atom and volumes by 1.5% on average. Its competing phases and elements may have used any of our builds. Put on one zero, their energies agreed within 0.13 meV per atom in nine of ten, but about one magnetic run in fifty ended in another state."}, "notes": ["A learned potential took the relaxation's first steps, and DFT finished it. No distortion of lower symmetry was looked for, except any that an order of spins or orbitals brings, so the crystal may be unstable against one.", "The values with spin–orbit coupling rest on a further run, with no atom moved. All the others leave it out.", "The hull is built from a list of measured and predicted phases of these elements, in the same method. Most of those were relaxed by a learned potential and then loosely by DFT, which in a few left the potential's cell as it was.", "In our tests the cohesive energies of 22 transition metals missed by 0.4 eV per atom on average, and a compound carries its elements' errors in proportion.", "The states at the Fermi level are averaged over about 0.1 eV.", "The formation energy is relative to bcc W, fcc Cu and fcc Al.", "Our list of phases has no other structure of this formula, so none was compared."], "values": {"formation_energy_eV_per_atom": -0.081, "energy_above_hull_meV_per_atom": 111, "cohesive_energy_eV_per_atom": 4.84, "band_gap_eV": 0.0, "states_at_fermi_level_per_eV_per_atom": 0.36, "unenhanced_sommerfeld_coefficient_mJ_per_K2_per_mol_of_atoms": 0.85, "density_g_per_cm3": 8.71, "volume_Å3_per_atom": 14.36, "magnetic_order": "none", "formation_energy_with_spin_orbit_eV_per_atom": -0.073, "band_gap_with_spin_orbit_eV": 0.0, "states_at_fermi_level_with_spin_orbit_per_eV_per_atom": 0.36, "dimensions_of_bonding": 3, "is_polar": false, "nearest_neighbours_Å": {"Cu–Al": 2.71, "W–Al": 2.71}, "neighbours": {"W": "8 Al at 2.71 Å, 2 W at 2.76 Å and 2 Cu at 2.79 Å [cuboctahedron]", "Cu": "8 Al at 2.71 Å, 2 Cu at 2.76 Å and 2 W at 2.79 Å [cuboctahedron]", "Al": "4 W at 2.71 Å, 4 Cu at 2.71 Å and 4 Al (2 at 2.76 and 2 at 2.79 Å) [cuboctahedron]"}, "lowest_mixture_of_other_formulas": [{"formula": "W3Al8", "space_group": "C2/m", "share_of_atoms": 0.48, "formation_energy_eV_per_atom": -0.2, "structure_is_by_analogy": true}, {"formula": "Cu9Al4", "space_group": "P-43m", "share_of_atoms": 0.361, "formation_energy_eV_per_atom": -0.23, "structure_is_from": "the Materials Project"}, {"formula": "W3Al", "space_group": "Pm-3n", "share_of_atoms": 0.159, "formation_energy_eV_per_atom": -0.082, "structure_is_by_analogy": true}], "energy_above_that_mixture_meV_per_atom": 111}, "structure": {"cell": {"a": 5.586, "b": 7.464, "c": 2.756}, "sites": [["W", "2a", 0, 0, 0], ["Cu", "2b", 0.5, 0, 0], ["Al", "4f", 0.25, 0.25, 0.5]], "relaxed_in": "r²SCAN", "before_relaxation": {"source": "a calculated one from the Alexandria database", "space_group": "Cmmm", "cell": {"a": 5.669, "b": 7.417, "c": 2.793}, "sites": [["W", "2a", 0, 0, 0], ["Cu", "2b", 0.5, 0, 0], ["Al", "4f", 0.25, 0.25, 0.5]]}}, "notes_on_the_results": {"notes": ["No lower state came from starting with parallel or opposed spins."]}, "run_times": {"relaxation_and_ground_state": ["The learned potential PET-MAD, first guess at the structure, which DFT may not use (4 atoms): 10 s on 4 vCPUs (AMD EPYC).", "r²SCAN single point, 10 runs: from 9 s (4 atoms, 144 k-points, spin-polarised) to 34 s (8 atoms, 320 k-points, spin-polarised, light settings) on 4 vCPUs (Intel Xeon), summing to 2.9 min.", "r²SCAN relaxation (4 atoms, 704 k-points, 9 steps): 33 s on 4 vCPUs (Intel Xeon).", "r²SCAN relaxation (4 atoms, 3,456 k-points, 6 steps): 30 s on 16 vCPUs (Intel Xeon).", "r²SCAN single point with band energies (4 atoms, 784 k-points, bands at 553 k-points): 20 s on 4 vCPUs (Intel Xeon).", "r²SCAN single point with density of states (4 atoms, 2,662 k-points): 38 s on 4 vCPUs (Intel Xeon).", "r²SCAN+SOC single point with density of states (4 atoms, 2,662 k-points): 33 s on 16 vCPUs (Intel Xeon).", "Together these used 35 vCPU-minutes."]}}